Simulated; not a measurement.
{"formula": "Er2Fe2Si2C", "space_group": "C2/m", "property": "altermagnetism and spin splitting", "method": {"name": "r²SCAN", "program": "our DFT code", "known_error": "Its classing of a given order agreed with a second analysis for all 137 antiferromagnets in our tests, so it is as sure as the calculated order and structure."}, "notes": ["In the calculated order, spins are opposed in half of the Fe–Fe pairs at 2.89 Å and in all at 3.57 Å. The real crystal's pattern can be another.", "The class leaves out the moments of the 4f electrons that are held in the core, and so holds only while those have no order of their own.", "The remaining notes are on the crystal's structure and ground state.", "Er is calculated as trivalent, with its 4f electrons held in the core, so their moment and levels are left out. Its PAW file is pslibrary's, regenerated with an added f projector that was set by agreement with VASP.", "r²SCAN can give a metal moments that are too large, or that the real one lacks, and can choose the wrong order."], "caution": "The crystal's structure or ground state is in some doubt; see the notes after the results.", "structure": {"cell": {"a": 10.488, "b": 3.898, "c": 6.713, "beta": 129.24}, "sites": [["Er", "4i", 0.4414, 0, 0.1746], ["Fe", "4i", 0.202, 0, 0.3046], ["Si", "4i", 0.1572, 0, 0.6046], ["C", "2a", 0, 0, 0]], "relaxed_in": "r²SCAN", "starting_structure": "a calculated one from the Materials Project"}, "values": {"is_altermagnet_without_4f_moments": false, "largest_spin_moment_within_a_sphere_without_4f_moments_μB": 1.36}, "ground_state": {"method": "r²SCAN", "program": "our DFT code", "energy_above_hull_meV_per_atom": 0, "magnetic_order_without_4f_moments": "antiferromagnetic"}, "notes_on_the_results": {"notes": ["It isn't an altermagnet, since a translation takes one spin's atoms to the other's, which makes the two spins' bands the same at every k-point. None of the orders that were searched is one.", "The remaining notes are on the crystal's structure and ground state.", "In its magnetic order, a distortion shifts atoms by up to 0.01 Å, which is averaged out in the structure that is given."]}}